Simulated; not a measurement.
{"formula": "PbBr2", "space_group": "Pnma", "property": "band gap", "method": {"name": "HSE06, without phonons or spin–orbit coupling, but for the values that name the coupling", "program": "dft", "known_error": "In our tests on ten halides of Tl or Pb, HSE06 without spin–orbit coupling missed the measured gap by 0.3 eV on average, either way."}, "notes": ["HSE06's band edges were sought on its k-mesh, at points where the ground state's bands lie at or near their edges, and where its own levels pointed to a narrower gap. So a place that symmetry doesn't fix is usually taken from those bands, and is only rough.", "The change that spin–orbit coupling makes to the gap is from HSE06 made self-consistent with it.", "In our tests on five halides of Tl or Pb, HSE06's gap with the coupling was 0.4 to 1.0 eV narrower than the measured one.", "Coordinates of k are in the reciprocal axes of the conventional cell."], "structure": {"cell": {"a": 8.004, "b": 4.725, "c": 9.58}, "sites": [["Pb", "4c", 0.2344, 0.25, 0.0895], ["Br", "4c", 0.0172, 0.25, 0.8384], ["Br", "4c", 0.1419, 0.25, 0.4206]], "relaxed_in": "r²SCAN+rVV10", "starting_structure": "a measured one from the Crystallography Open Database"}, "values": {"band_gap_eV": 4.06, "gap_type": "indirect", "valence_top_at": "near k = (0.39, 0.45, 0.03)", "conduction_bottom_at": "near k = (0.37, 0, 0.41)", "least_direct_gap_eV": 4.18, "least_direct_gap_at": "near k = (0.37, 0, 0.37)", "band_gap_with_spin_orbit_eV": 3.41, "least_direct_gap_with_spin_orbit_eV": 3.5}, "measured": ["The measured band gap is 4.1 eV, below 8 K, by two-photon excitation spectroscopy, on a single crystal, taken here to be of the form with space group Pnma (Iwanaga and Hayashi, arXiv:cond-mat/0208320, 2002).", "The measured optical gap is about 3.97 eV, the peak of an exciton, below 8 K, from polarised reflection spectra, on a single crystal, taken here to be of the form with space group Pnma (Iwanaga et al., Physical Review B, 2000).", "A measured gap includes the effects of vibrations and of spin–orbit coupling, which usually narrow it, and an optical one is lower again by the exciton's binding. Where the gap is indirect, a value that isn't said to be direct or indirect may be the lowest direct gap.", "A measured optical gap includes the effect of vibrations, which usually narrow it, by as much as 1 eV in the widest gaps. The exciton's binding lowers it too, and only some calculations include that. It can lie above a calculated one where the gap is indirect or forbidden, or where it is read from a Tauc plot, which depends on the kind of transition that is assumed.", "Measured: band gap 4.23 eV (from exciton spectrum).", "Measured: band gap 4.1 eV (8 K, two-photon excitation spectroscopy)."], "ground_state": {"method": "r²SCAN+rVV10", "program": "dft", "energy_above_hull_meV_per_atom": 0, "band_gap_eV": 3.54, "band_gap_with_spin_orbit_eV": 2.89, "magnetic_order": "none"}, "run_times": {"this_property": ["HSE06 single point with band energies, 2 runs (12 atoms): 16 s (12 k-points, bands at 4 k-points) and 24 s (16 k-points, bands at 11 k-points) on 16 vCPUs (AMD EPYC).", "HSE06+SOC single point with band energies (12 atoms, 12 k-points, bands at 4 k-points): 2.1 min on 16 vCPUs (AMD EPYC).", "Together these used 44 vCPU-minutes."]}}